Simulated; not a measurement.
{"formula": "Ca2MgNi4Ge3", "space_group": "P-4m2", "property": "optical response and colour of a metal", "method": {"name": "r²SCAN", "program": "our DFT code", "known_error": "In our tests on 21 metals, its reflectance near 633 nm missed the measured one by 4 percentage points in the median, but by 19 to 28 in copper, TiN and AuAl₂, and in an earlier test by 38 in VN."}, "notes": ["The spectrum is that of independent particles, without local fields or spin–orbit coupling. The free electrons' damping isn't calculated, but taken as 0.1 eV. The transitions between bands are smeared by 0.1 eV, and their lifetimes, which would smooth peaks and dips, are left out.", "A reflectance is a flat surface's at normal incidence, and the colour is that of its mirror reflection in daylight. They and ε are means over polarisations. The film is free-standing and has that mean ε, and the sunlight is AM1.5G. The sphere is far smaller than the wavelength, and a value for a range is a mean over photon energy.", "The lowest plasmon is taken as the first energy at which ε₁ rises through zero with an ε₂ under 2, or under 5 if that zero is sharp. The strongest peak of energy loss can lie far higher. Over 8 eV ε₁ often grazes zero, so the plasmon can be many eV wide, and another zero could have counted. Its energy hasn't been tested against measurement."], "values": {"unscreened_plasma_energy_of_free_electrons_eV": 4.42, "least_unscreened_plasma_energy_over_polarisations_eV": 3.79, "polarisation_of_plasmon_and_onset": "across c", "lowest_plasmon_eV": 15.15, "interband_onset_eV": null, "reflectance_percent": {"450 nm": 47, "550 nm": 58, "633 nm": 64, "650 nm": 63}, "permittivity_at_633_nm": {"ε1": -8.2, "ε2": 14}, "interband_ε2": {"0.5 eV": 74, "0.75 eV": 40, "1 eV": 28, "1.25 eV": 20, "1.5 eV": 16, "2 eV": 12, "3 eV": 7.1, "5 eV": 5.5}, "plasmonic_quality_−ε1/ε2_at_633_nm": 0.61, "colour_CIELAB": {"L*": 81, "a*": 2, "b*": 11, "C*": 11}, "sunlight_absorbed_by_an_opaque_piece_percent": 36, "daylight_through_a_10_nm_film_percent": 39, "width_of_hyperbolic_range_eV": 0.0, "absorption_of_a_small_sphere_in_water_um2_per_um3": {"400 to 700 nm": 28, "700 to 1350 nm": 6.0}, "mean_interband_ε2_from_800_to_2500_nm": 32}, "structure": {"cell": {"a": 4.082, "c": 9.935}, "sites": [["Ca", "2g", 0, 0.5, 0.2601], ["Mg", "1a", 0, 0, 0], ["Ni", "1c", 0.5, 0.5, 0.5], ["Ni", "1d", 0, 0, 0.5], ["Ni", "2g", 0, 0.5, 0.8574], ["Ge", "1b", 0.5, 0.5, 0], ["Ge", "2g", 0, 0.5, 0.6215]], "relaxed_in": "r²SCAN", "starting_structure": "a calculated one from the Alexandria database"}, "ground_state": {"method": "r²SCAN", "program": "our DFT code", "energy_above_hull_meV_per_atom": 52, "magnetic_order": "none"}, "repeats": [{"of": "a metal's optical spectrum", "report": ["Where the record gives no value, any figure that this repeat has for it isn't a value either.", "Optical spectrum by independent particles, in VASP with r²SCAN, on the structure that r²SCAN relaxed in our DFT code, without local fields or spin–orbit coupling. It takes from our DFT code what the highest bands add to ε₁. The free electrons' damping isn't calculated, but taken as 0.1 eV. VASP smears the transitions by 0.25 eV, against 0.1 in our DFT code, so more of the lowest ones' absorption can show at 0.5 eV.", "The free electrons' plasma energy is 4.23 eV (4.6 across c and 3.4 along c). The plasmon is given for light polarised across c, where the crystal conducts best. That polarisation's ε₁ first rises through zero at 3.96 eV, but with an ε₂ of 5.8 that is too damped to count as a plasmon. The lowest zero that is sharp, or has little loss, is the plasmon at 15.16 eV.", "The transitions between bands give a mean ε₂ of 92 at 0.5 eV, 29 at 1 eV, 12 at 2 eV, 7.6 at 3 eV and 5.5 at 5 eV. For light polarised across c, their ε₂ is already over 1 at 0.3 eV, the lowest energy that is looked at, so no onset is given. A clear window, in which it stays under 1 just above the plasmon, is looked for only where the plasmon lies under 5 eV.", "At 633 nm (1.96 eV) the mean ε is −7.3 + 13i, so that −ε₁/ε₂ is 0.57, and a flat surface reflects 62%, as a mean over polarisations. By axis, ε is −4.9 + 14i across c and −12 + 9.8i along c. By axis it reflects 56% across c and 72% along c, a contrast of 16 points.", "It reflects 46% at 450 nm, 57% at 550 nm and 62% at 650 nm. In daylight that is a lightness L* of 80, with a* = 1 (red is positive and green negative) and b* = 10 (yellow is positive and blue negative), for a chroma of 10.", "An opaque piece absorbs 37% of sunlight (AM1.5G), and a free film 10 nm thick, with its ε averaged over directions, would pass 38% of daylight.", "A sphere of it in water, far smaller than the wavelength, has a cross-section for absorption, in μm² for each μm³, of 27 from 400 to 700 nm and 6.0 from 700 to 1350 nm, as means over photon energy. It has no strong, clear peak between 0.5 and 5 eV, but rises to 68 by 5 eV. The sphere's plasmon needs ε₁ near −3.5 and a small ε₂.", "From 800 to 2500 nm the transitions between bands give a mean ε₂ of 36. Within that range their ε₂ is 92 at 0.5 eV, 45 at 0.75 eV, 29 at 1 eV, 22 at 1.25 eV and 17 at 1.5 eV.", "From 4.16 eV to 5.57 eV, ε₁ is negative for one polarisation and positive for another, and that is the widest of several such stretches. But to count as hyperbolic it has to be larger in size than ε₂ in both, and no such range is 0.05 eV wide. Within that stretch it comes nearest at 5.30 eV, where ε is 0.98 + 5.8i across c and −0.90 + 4.7i along c.", "These values are from the mean of the spectra on several k-meshes, whose plasma energies are 4.2, 4.2 and 4.3 eV."]}], "notes_on_the_results": {"notes": ["The free electrons' plasma energy is 4.42 eV (4.7 across c and 3.8 along c). The plasmon is given for light polarised across c, where the crystal conducts best. That polarisation's ε₁ first rises through zero at 3.92 eV, but with an ε₂ of 5.6 that is too damped to count as a plasmon. The lowest zero that is sharp, or has little loss, is the plasmon at 15.15 eV.", "Up to 8 eV, the mean ε₂ of the transitions between bands has a local peak of 6.6 at 6.4 eV. For light polarised across c, the ε₂ of the transitions between bands is already over 1 at 0.3 eV, the lowest energy that is looked at, so no onset is given. A clear window, in which it stays under 1 just above the plasmon, is looked for only where the plasmon lies under 5 eV.", "At 633 nm, by axis, ε is −5.8 + 15i across c and −13 + 9.7i along c. Depending on the polarisation, it reflects 58% across c and 74% along c, a contrast of 16 points.", "The absorption of a small sphere of it in water has no strong, clear peak between 0.5 and 5 eV, but rises to 68 μm² per μm³ by 5 eV. The sphere's plasmon needs ε₁ near −3.5 and a small ε₂.", "From 4.26 eV to 5.55 eV, ε₁ is negative for one polarisation and positive for another, and that is the widest of several such stretches. But to count as hyperbolic it has to be larger in size than ε₂ in both, and no such range is 0.05 eV wide. Within that stretch it comes nearest at 5.32 eV, where ε is 1.2 + 5.8i across c and −1.1 + 4.5i along c."]}, "run_times": {"this_property": ["Our DFT code, r²SCAN single point with independent-particle optics (10 atoms, 384 k-points, 192-point k-mesh for the optics, 156 bands, k·p interpolation between the k-points): 1.9 min on 4 vCPUs (AMD EPYC)."]}}